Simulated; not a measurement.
{"film": "amorphous In–Ga–Zn oxide (In:Ga:Zn = 3:1:1)", "defect": "one added H", "method": "Plane-wave PAW DFT in VASP 6.6.1, with the potentials In_d, Ga_d_GW, Zn, O and H, at 450 eV, in a periodic amorphous cell of about 72 metal atoms, made self-consistent at the one k-point (¼, ¼, ¼). Each run begins with a rough one in PBEsol, which in a charged cell gives a BRMIX warning, as it starts from neutral atoms. Every run is a single point at a structure that r²SCAN relaxed in our DFT code, in a cell that a learned potential had quenched. A defect's structure is a minimum from a search about one site. It needn't be the lowest there, nor its charge the stable one. The cell has one defect for about 100 O, and a uniform background cancels any charge. Its O are matched to the perfect film's by the least movement, which also names any vacant site, and a distance from the defect is from the nearest of that site and its H. r²SCAN and LAK are meta-GGAs, and HSE06 is a screened hybrid. A shift is a core electron's binding energy, as XPS sees it, less its element's mean in the perfect cell. An initial-state shift has no hole, and is that of the depth of r²SCAN's 1s level, for the metals too. A shift with the hole comes from the cost in total energy of taking an electron from one atom's O 1s, In 3d, Ga 2p or Zn 2p shell and out of the cell, while the valence electrons relax, without spin, and the atoms and the other core electrons are held. That cost less the 1s level's depth is set against its mean over eight O, or two atoms of that metal, drawn at random from the perfect cell, and the difference is added to the initial-state shift. A defect's cell is aligned with the perfect one on the levels of the half of the atoms that lie furthest from the defect. The atoms described are any hydroxyl's O, the nearest metal to any H on metal and, where electrons are trapped, the nearby metal or pair of metals whose spheres gain most s electrons in r²SCAN. Beside an H, those must also match the metals that hold the electrons in our DFT code. If that leaves no O or no metal, the most changed one is added, which is that within 4 Å whose 1s level the defect moves most, up or down. In, Ga and Zn count as bonded to O within 2.65, 2.35 and 2.5 Å, and to H within 2.45, 2.2 and 2.25, and H to O within 1.3.", "film's_making": "The film is modelled by 8 cubic, periodic and stoichiometric cells of 168 atoms, with no surface and no hydrogen of their own. A learned potential cooled each from a melt, at 10 K/ps from 1,900 to 700 K, at no pressure. r²SCAN relaxed the cells to zero pressure, though a cube keeps a shear stress of about 1 GPa, and aged them: it put a vacancy (neutral, and +2) or a proton at each O, or a hydride beside each metal atom, relaxed, undid that and relaxed again, and kept any form that was over 0.04 eV lower with no O–O or metal–metal bond. A wider search can still find lower ones. A sputtered or ALD film isn't made so, and its structure may differ.", "known_errors": "An initial-state shift can have the wrong sign beside a defect: in our first 450 or so defects, r²SCAN's hole added 0.4 to 1.0 eV at a hydroxyl, and took 0.3 to 1.0 eV from a metal with trapped electrons, 0.2 ± 0.1 from a hydride's metal and 0.1 ± 0.2 from an O beside a vacancy. Beside a charged defect that was alone, with no free carriers, the shifts would be roughly 0.2 eV higher for each positive charge and lower for each negative one, which can be 100% of them, and that isn't added. The few drawn atoms leave the zero of the shifts with a hole unsure by about 0.04 eV, or 8% of a shift of 0.5 eV. In five defects' cells, a cutoff of 600 eV or four k-points moved r²SCAN's shifts by at most 0.01 eV, or 2% of their mean size. Between gases, such shifts were within about 5% of those of PySCF with all electrons, though each metal had only two or three gases. No larger cell was tried, and no second code has repeated a film.", "lab_check": "Against hydroxyls' measured O 1s shifts in eight crystalline hydroxides and oxyhydroxides, r²SCAN's were 14% (0.16 eV) off on average, mostly too small, which passes our bar of 25%. LAK's and HSE06's were 12% off. In amorphous InGaZnO₄, ZnGa₂O₄ and ZnAl₂O₄, seven separations of O 1s from a metal's line, less the same in that metal's own oxide, were 92% (0.23 eV) off in r²SCAN, which misses that bar, though the sources themselves scatter by 0.1 to 0.3 eV. The shifts of metal–metal bonds in GaSe and InSe had the right sign and were 33% too small, but are too few for a test. No shift at a vacancy or a hydride was checked.", "series": "XPS shifts: added H atoms in amorphous In–Ga–Zn oxide (In:Ga:Zn = 3:1:1)", "cell": {"name": "cell 3, site 71", "atoms_with_no_defect": "In42 Ga14 Zn14 O98", "side_Å": 13.0, "film's_density_g/cm³": 6.27}, "charge": "−1", "hydrogen_is": "a hydroxyl", "atoms_within_4_Å_of_the_defect_or_described_below,_by_their_numbers_in_this_cell,_xyz_in_Å": "H 168: 0.00 0.00 0.00; O 151: -0.78 0.07 0.57; O 113: 2.30 -0.54 0.23; In 23: -0.97 -1.60 1.91; In 1: -2.73 0.36 -0.33; O 71: 0.13 -2.76 0.26; In 32: 1.70 0.44 2.27; Ga 48: -0.34 -2.48 -1.51; Zn 57: 2.87 1.23 -0.31; O 109: -2.11 -1.97 -1.30; O 88: 0.87 -1.60 -2.63; O 126: 0.19 2.01 -2.61; O 97: 1.13 -1.61 2.73; In 30: 2.14 -2.46 1.01; Zn 66: 0.76 2.83 1.77; O 132: -2.44 2.44 0.11; O 106: 2.23 2.78 0.49; O 128: -3.34 -1.11 1.06; O 93: 2.92 0.51 -2.19; O 96: -2.79 0.49 -2.43; In 9: 1.31 0.49 -3.53", "about_this_form": ["In r²SCAN this form's highest filled level lies over the conduction edge or within 0.3 eV of it, so in a larger cell the band may take its electrons.", "Its H is bonded as at charge +1, and metals nearby trap the two further electrons. Except in Ga-rich films with no In, such forms nearly always lie over their site's form at +1 in HSE06, even with the Fermi level at the conduction edge.", "The film doesn't go back once this defect is undone, so its changes include a lasting rearrangement."], "atoms": [{"line": "O 1s of atom 151", "is": "a hydroxyl's O", "neighbours_(and_how_many_O_each_metal_has)": "In at 2.14 Å (6 O), In at 2.17 Å (6 O); H at 0.968 Å", "from_the_defect_Å": 0.97, "in_the_perfect_film": "In at 2.07 Å (5 O), In at 2.12 Å (5 O), In at 2.15 Å (6 O)", "moved_from_there_Å": 0.11, "initial-state_shift_in_r²SCAN_eV": 0.58, "of_which_the_change_from_the_perfect_film_eV": 0.82, "shift_with_the_hole_eV": {"r²SCAN": 1.25, "LAK": 1.36, "HSE06": 1.21}}, {"line": "In 3d of atom 32", "is": "a metal with a share of the trapped electrons", "neighbours": "O at 2.13, 2.18 and 2.34 Å; nearest metal Zn at 2.61 Å", "from_the_defect_Å": 2.87, "in_the_perfect_film": "O at 2.07, 2.08, 2.11, 2.14 and 2.51 Å; nearest metal Zn at 2.87 Å", "moved_from_there_Å": 3.01, "s_electrons_gained_in_r²SCAN": 0.26, "initial-state_shift_in_r²SCAN_eV": 0.3, "of_which_the_change_from_the_perfect_film_eV": 0.11, "shift_with_the_hole_eV": {"r²SCAN": -0.62, "LAK": -0.67, "HSE06": -0.77}}], "other_atoms_within_4_Å": {"columns": "the atom (and its neighbours), its distance from the defect in Å, its initial-state shift in r²SCAN, and the change in that from the perfect film, in eV", "rows": ["O 113 (In3Zn) 2.37 -0.16 -0.18", "In 23 (6 O) 2.67 0.15 0.47", "In 1 (6 O, was 5 O) 2.77 -0.07 0.27", "O 71 (In2GaZn) 2.77 0.16 0.25", "Ga 48 (4 O) 2.92 0.07 0.20", "Zn 57 (4 O) 3.14 0.00 -0.04", "O 109 (In2GaZn, was InGaZn) 3.17 -0.13 0.28", "O 88 (In2Ga) 3.20 0.34 0.08", "O 126 (In3) 3.30 -0.56 -0.49", "O 97 (In4, was In3) 3.36 0.51 1.00", "In 30 (6 O) 3.42 -0.08 0.27", "Zn 66 (4 O) 3.42 0.34 0.17", "O 132 (In2Ga) 3.45 -0.11 0.17", "O 106 (InZn2) 3.60 -0.77 -0.73", "O 128 (In4) 3.68 0.03 0.18", "O 93 (In3Zn, was In4) 3.69 0.23 0.20", "O 96 (In2Zn2) 3.73 -0.38 0.09", "In 9 (6 O) 3.80 -0.52 -0.01"]}, "initial-state_shifts_in_r²SCAN_of_the_cell's_97_O_other_than_a_hydroxyl's": {"mean_change_from_the_perfect_film_of_the_11_within_4_Å_eV": 0.08, "greatest_eV": {"here": 0.87, "at_the_same_sites_in_the_perfect_film": 0.94}, "number_over_+0.8_eV": {"here": 2, "at_the_same_sites_in_the_perfect_film": 3}}, "rough_addition_to_the_shifts_beside_the_defect_if_it_were_alone,_with_no_background_or_free_carriers,_as_a_point_charge_in_the_film's_calculated_static_permittivity_eV": -0.19, "mean_seconds_for_one_hole_on_16_vCPUs,_with_the_last_two_starting_from_r²SCAN's_orbitals": {"the start in PBEsol": 243, "r²SCAN": 388, "LAK": 496, "HSE06": 2576}, "run_times": ["r²SCAN ground state, with core levels and field gradients, in VASP, 2 runs (168 to 169 atoms): 531 to 704 s each on 16 vCPUs (Intel Xeon).", "single points with a core hole in r²SCAN, then LAK, then HSE06, in VASP, 2 runs (169 atoms): 3,450 to 3,961 s each on 16 vCPUs (AMD EPYC, Intel Xeon).", "LAK ground state, with core levels and field gradients, in VASP (169 atoms): 1,211 s on 16 vCPUs (AMD EPYC).", "HSE06 ground state, with core levels and field gradients, in VASP (169 atoms): 2,553 s on 16 vCPUs (Intel Xeon)."]}